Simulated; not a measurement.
{"formula": "As2Te3", "space_group": "C2/m", "property": "a dopant's or impurity's charge states, levels and formation energy", "of": {"defect": "Ba on As's site", "site": ["As", "4i", 0.1175, 0, 0.4386]}, "series": ["Guests on As's site in As2Te3 (C2/m)", "Ba on As's site in different crystals"], "results": {"r²SCAN+rVV10": {"method": {"name": "r²SCAN+rVV10 supercell at one k-point, searched from several starting structures in PBEsol, corrected for its size, and set against HSE06's band edges, with the energies of the states that are stable or nearly so from a larger supercell of 100 atoms at four k-points", "program": "VASP 6.6.1 for the supercells and the alignment of the band edges, and our DFT code for the host's permittivities, gap in HSE06 and competing phases, with our own scripts for the search, the relaxations and the size correction", "known_error": "As it's run here, 23 levels of single acceptors were 0.20 eV from measured ones on average, or 48% of their mean depth, and mostly too deep. It gave no value for 1 more, which may be the harder ones. For impurities of all sorts it missed our pass mark in Ge, since it lacked over a fifth of the levels and it often mistook the change from one guest to another: 29 levels were 24% of the gap off on average, and mostly too high. The tests of the method as it's run here weren't blind: the calculation, and our rules for which values count, were refined after results on those cases had been seen, though nothing was fitted to them. With earlier builds and no larger supercell, a blind test missed our pass mark on 15 acceptors, whose depths were 0.20 eV from measured ones on average (75% of the mean depth), and mostly too large. Formation energies were checked only for 8 interstitial 3d metals in Si, and were 0.43 eV (16%) from measured ones on average, and mostly too low.", "formation_energies": "They are VASP's, all lowered by 0.02 eV, which is our DFT code's difference from it on single points at a charge of −1, each with its own elements. That is because VASP's PAW files here are lighter."}, "values": {"host_band_gap_in_HSE06_eV": 0.76, "stable_charges": [1, -1], "further_charges_may_be_stable": true, "transition_levels": [{"charges": "+1/-1", "above_valence_band_eV": 0.07, "below_conduction_band_eV": 0.69}], "formation_energy_with_fermi_level_at_valence_band_top_eV": {"+1": 1.39, "-1": 1.54}, "formation_energy_with_fermi_level_in_mid_gap_eV": 1.16, "growth_for_these_energies": {"favours_the_defect": "most", "chemical_potentials_from_elements_at_0_K_eV": {"Ba": -4.29, "As": 0.0}, "in_equilibrium_with": ["elemental As", "solid BaTe₃ from the Materials Project"]}}, "bader_charges": {"method": "Bader's partition of r²SCAN+rVV10's density in our DFT code, on VASP's structures and spins, in units of e. They are usually much smaller than formal charges.", "by_the_cell's_charge": {"+1": {"guest": 1.37, "atom_that_it_replaces": 0.08, "nearest_neighbours": [{"element": "As", "count": 2, "mean_charge": 0.03, "in_the_perfect_crystal": 0.08}, {"element": "Te", "count": 6, "mean_charge": -0.24, "in_the_perfect_crystal": -0.07}]}, "−1": {"guest": 1.29, "atom_that_it_replaces": 0.08, "nearest_neighbours": [{"element": "As", "count": 1, "mean_charge": -0.03, "in_the_perfect_crystal": 0.08}, {"element": "Te", "count": 7, "mean_charge": -0.28, "in_the_perfect_crystal": -0.08}]}}}, "second_code": {"method": "Our DFT code repeated the stable states in r²SCAN+rVV10 as single points on VASP's structures and spins, with its own PAW files and its own energies of the elements. It then searched each for a lower electronic state, with the spin free and the atoms held. The structures, the band edges, any change in a larger supercell and any hydrogen-like estimate are taken from the first calculation, so those aren't checked.", "levels_above_valence_band": {"(+1/−1)": {"VASP_eV": 0.07, "dft_eV": 0.07, "difference_as_percent_of_the_gap": -0.8}}, "formation_energy_from_the_elements_in_mid_gap": {"VASP_eV": -3.1, "dft_eV": -3.13, "difference_as_percent": -0.8}, "search_by_charge": {"+1": "It found no state more than 0.05 eV lower.", "−1": "It found no state more than 0.05 eV lower."}}}, "HSE06": {"method": {"name": "HSE06 supercell at one k-point, with the atoms relaxed from where r²SCAN+rVV10 left them after a search in PBEsol, and corrected for its size, with r²SCAN+rVV10's changes of energy in a larger supercell of 100 atoms at four k-points", "program": "Our DFT code, after the semilocal runs in VASP 6.6.1, with our own scripts for the search, the relaxations and the size correction", "known_error": "As it's run here, 22 levels of single acceptors were 0.12 eV from measured ones on average, or 29% of their mean depth. It gave no value for 2 more, which may be the harder ones. For impurities of all sorts it missed our pass mark in Ge, since it lacked over a fifth of the levels and it often mistook the change from one guest to another: 30 levels were 24% of the gap off on average, and mostly too high. The tests of the method as it's run here weren't blind: the calculation, and our rules for which values count, were refined after results on those cases had been seen, though nothing was fitted to them."}, "values": {"host_band_gap_eV": 0.73, "stable_charges": [1, -1], "further_charges_may_be_stable": true, "transition_levels": [{"charges": "+1/-1", "above_valence_band_eV": 0.06, "below_conduction_band_eV": 0.67}]}}, "DD-RSH-CAM": {"method": {"name": "DD-RSH-CAM supercell at one k-point, with the atoms relaxed from where r²SCAN+rVV10 left them after a search in PBEsol, and corrected for its size, with r²SCAN+rVV10's changes of energy in a larger supercell of 100 atoms at four k-points", "program": "Our DFT code, after the semilocal runs in VASP 6.6.1, with our own scripts for the search, the relaxations and the size correction", "known_error": "As it's run here, 20 levels of single acceptors were 0.53 eV from measured ones on average, or 122% of their mean depth, and mostly too deep. We count that as a miss. It gave no value for 4 more, which may be the harder ones. For impurities of all sorts it missed our pass mark in Ge, since it lacked over a fifth of the levels and it often mistook the change from one guest to another: 30 levels were 23% of the gap off on average, and mostly too high. The tests of the method as it's run here weren't blind: the calculation, and our rules for which values count, were refined after results on those cases had been seen, though nothing was fitted to them."}, "values": {"host_band_gap_eV": 0.6, "stable_charges": [1, -1], "further_charges_may_be_stable": true, "transition_levels": [{"charges": "+1/-1", "above_valence_band_eV": 0.01, "below_conduction_band_eV": 0.6}]}}}, "formation_energy_from_the_elements_in_mid_gap": {"about": "The guest comes from its element at 0 K, and any atom that it replaces returns to its own, so no compound limits their chemical potentials. The Fermi level is in the middle of HSE06's gap, and each method has its own lowest charge there. The elements have r²SCAN's structures and magnetic orders in each method, but for weak moments and moves worth under 0.05 eV, and any change that r²SCAN found in a larger supercell is added in each. Unless it's noted otherwise, the r²SCAN and rev-vdW-DF2 values are VASP's, shifted by our DFT code's difference from it on single points in r²SCAN. The HSE06 value comes from the same code and supercells as its levels, with no dispersion forces. The rev-vdW-DF2 value comes from single points in VASP on r²SCAN's structures and spins, at each charge within 0.5 eV of the lowest in r²SCAN. HSE06's and rev-vdW-DF2's formation energies haven't been checked against measurements.", "r²SCAN+rVV10": {"program": "VASP, shifted towards our DFT code", "charge": -1, "energy_eV": -3.13}, "HSE06": {"program": "our DFT code", "charge": -1, "energy_eV": -2.99, "by_charge_with_fermi_level_at_valence_band_top_eV": {"+1": -2.74, "−1": -2.63}}, "rev-vdW-DF2": {"program": "VASP, shifted towards our DFT code", "charge": -1, "energy_eV": -2.67}, "agreement": {"on_the_sign": "they agree", "spread_eV": 0.46, "spread_as_percent_of_the_mean_size": 16}}, "explaining_quantities": {"about": "These are for the first supercell, and the charges that came out stable, except those whose energy is only an estimate. Each functional relaxes from the last one's structure, and stops once it's predicted to gain under 8 meV more (16 in r²SCAN, after its first step), so distances may be a few hundredths of an Å off its own minimum, or still the last one's. One k-point can split bonds that should be equal, by as much as 6% for a soft centre in a narrow gap, and so a splitting of that size doesn't show a real distortion. A guest's move off its site may be false too. Orbitals are Kohn–Sham ones at the supercell's one k-point, which misses the band edges, and count from that functional's own valence-band top with no correction for the cell's charge, so they aren't transition levels. The nearest atoms needn't all be bonded.", "host_band_edges_on_r²SCAN+rVV10's_structure_with_the_mean_potentials_aligned": {"r²SCAN+rVV10": {"valence_band_top_eV": 0.0, "conduction_band_bottom_eV": 0.52}, "HSE06": {"valence_band_top_eV": -0.15, "conduction_band_bottom_eV": 0.61}}, "host_static_permittivity_in_r²SCAN_principal_values": [21.2, 119.8, 139.8], "r²SCAN+rVV10": {"moments_and_shares": "within VASP's atomic spheres", "nearest_atoms_of_the_replaced_atom_Å": {"Te": [2.61, 2.69, 2.7]}, "by_charge": {"+1": {"nearest_atoms_Å": {"Te": [3.36, 3.37, 3.76, 3.76], "As": [3.5, 4.02, 4.03]}, "guest_off_its_site_Å": 0.58, "largest_move_of_a_host_atom_Å": 1.4, "the_cell's_moment_μB": 0, "highest_filled_orbital": {"eV": -0.13, "percent_on_the_guest": 1}, "lowest_empty_orbital": {"eV": 0.77, "percent_on_the_guest": 0}}, "-1": {"nearest_atoms_Å": {"Te": [3.32, 3.36, 3.36, 3.37, 3.37, 3.54, 3.54]}, "guest_off_its_site_Å": 0.88, "largest_move_of_a_host_atom_Å": 0.35, "the_cell's_moment_μB": 0, "highest_filled_orbital": {"eV": -0.13, "percent_on_the_guest": 0}, "lowest_empty_orbital": {"eV": 0.65, "percent_on_the_guest": 1}}}}, "HSE06": {"moments_and_shares": "Hirshfeld's and Voronoi's, in our DFT code", "nearest_atoms_of_the_replaced_atom_Å": {"Te": [2.59, 2.68, 2.69]}, "by_charge": {"+1": {"nearest_atoms_Å": {"Te": [3.36, 3.37, 3.72, 3.74], "As": [3.46, 4.05, 4.05]}, "guest_off_its_site_Å": 0.65, "largest_move_of_a_host_atom_Å": 1.43, "the_cell's_moment_μB": 0, "highest_filled_orbital": {"eV": -0.17, "percent_on_the_guest": 2}, "lowest_empty_orbital": {"eV": 1.07, "percent_on_the_guest": 1}}, "-1": {"nearest_atoms_Å": {"Te": [3.32, 3.35, 3.35, 3.36, 3.36, 3.56, 3.56]}, "guest_off_its_site_Å": 0.89, "largest_move_of_a_host_atom_Å": 0.34, "the_cell's_moment_μB": 0, "highest_filled_orbital": {"eV": -0.18, "percent_on_the_guest": 1}, "lowest_empty_orbital": {"eV": 0.93, "percent_on_the_guest": 1}}}}, "DD-RSH-CAM": {"moments_and_shares": "Hirshfeld's and Voronoi's, in our DFT code", "nearest_atoms_of_the_replaced_atom_Å": {"Te": [2.6, 2.69, 2.69]}, "by_charge": {"+1": {"nearest_atoms_Å": {"Te": [3.36, 3.37, 3.73, 3.73], "As": [3.47, 4.04, 4.04]}, "guest_off_its_site_Å": 0.63, "largest_move_of_a_host_atom_Å": 1.43, "the_cell's_moment_μB": 0, "highest_filled_orbital": {"eV": -0.15, "percent_on_the_guest": 2}, "lowest_empty_orbital": {"eV": 0.9, "percent_on_the_guest": 1}}, "-1": {"nearest_atoms_Å": {"As": [4.12, 4.12], "Te": [3.32, 3.37, 3.37, 3.55, 3.55]}, "guest_off_its_site_Å": 0.88, "largest_move_of_a_host_atom_Å": 0.36, "the_cell's_moment_μB": 0, "highest_filled_orbital": {"eV": -0.16, "percent_on_the_guest": 1}, "lowest_empty_orbital": {"eV": 0.79, "percent_on_the_guest": 2}}}}}, "structure": {"host": {"relaxed_in": "r²SCAN+rVV10", "relaxed_by": "our DFT code", "cell": {"a": 14.613, "b": 4.022, "c": 9.989, "beta": 94.73}, "sites": [["As", "4i", 0.1175, 0, 0.4386], ["As", "4i", 0.2951, 0, 0.8586], ["Te", "4i", 0.1283, 0, 0.9679], ["Te", "4i", 0.2785, 0, 0.3361], ["Te", "4i", 0.4653, 0, 0.7121]], "starting_structure": "a measured one from the Crystallography Open Database"}, "defect_in_r²SCAN+rVV10": {"supercell_vectors_Å": [[-0.856, 0.0, 9.952], [7.307, -10.054, 0.024], [7.307, 10.054, 0.024]], "the_16_nearest_atoms_from_the_guest_by_charge_Å": {"+1": [["Te", 1.92, 2.05, 1.73], ["Te", 1.96, -2.06, 1.74], ["Te", -1.25, 2.14, -2.26], ["Te", -1.24, -2.12, -2.32], ["As", -3.4, 0.02, 0.85], ["Te", -2.24, -1.98, 2.28], ["Te", -2.2, 2.0, 2.31], ["As", -0.2, 3.96, -0.67], ["As", -0.24, -3.96, -0.72], ["Te", 3.92, 0.04, -1.4], ["As", 1.53, 2.04, -3.49], ["As", 1.57, -2.01, -3.51], ["As", 2.51, 0.01, 3.79], ["Te", -0.08, 0.0, 4.58], ["Te", 2.33, -3.89, -1.39], ["Te", 2.35, 3.89, -1.41]], "-1": [["As", -3.19, 0.0, 0.76], ["Te", 2.84, 0.0, -1.72], ["Te", 2.08, -2.1, 1.59], ["Te", 2.08, 2.1, 1.6], ["Te", -0.77, -2.11, -2.5], ["Te", -0.77, 2.12, -2.5], ["Te", -1.91, -2.01, 2.2], ["Te", -1.91, 2.01, 2.2], ["As", 0.17, 4.0, -0.92], ["As", 0.16, -4.0, -0.92], ["As", 1.99, -1.91, -3.49], ["As", 1.99, 1.91, -3.5], ["As", 2.77, 0.0, 3.62], ["Te", 0.22, 0.0, 4.56], ["As", -2.83, -4.03, 0.72], ["As", -2.83, 4.04, 0.72]]}}}, "notes": {"on all the methods": ["Charges from +3 to −1 were calculated, in a supercell of 50 atoms whose images lie 10.0 Å apart. There, at one mean-value k-point, away from Γ, VASP relaxed 81 defect structures with PBEsol, and then, with r²SCAN+rVV10, the best at each charge that the defect held. A relaxation stops, often at its first step in the second functional, once it is predicted to gain under 4 meV more in the first or 8 meV in the second (16 after its first step), and that gain is counted. One that runs out of steps may have up to 50 meV left. The size correction (after Kumagai and Oba) uses a static permittivity of 21 to 140 by axis. Of the structures in PBEsol, 28 began from random distortions on the reported site, at charges of +1, 0 and −1, and 14 of these came to no usable end. Where PBEsol left other forms near the best there, the lowest few were relaxed in r²SCAN+rVV10 too. Last, four in PBEsol began from the best structure of a nearby charge. That stage found no clearly lower state that is counted. Since the first supercell's size can decide between close structures, three more of them, at a charge of +1, were relaxed in r²SCAN+rVV10 in a larger one too. For the charge +1 such a structure lies 0.20 eV (27% of HSE06's gap) below the earlier choice there, and 0.04 eV above it in the first supercell. It takes that one's place in both cells. A structure that was replaced didn't go on to the hybrids, in which it could be the lower. Each of two sites of As had its own search through the charges. The numbers here are for the site As1, on which the defect costs least in r²SCAN+rVV10, to within 0.05 eV, at a charge of +1.", "At a charge of +3 and +1 at least one starting structure didn't settle, or moved atoms too far out for this cell, and is left out.", "The levels on the other site are only for information, and are from r²SCAN+rVV10's energies in the first supercell, counted from HSE06's valence-band top. On As2 it costs 0.47 eV more in mid-gap, and has (+1/−1) unsettled at 0.48 eV, though that isn't settled. On As2 the levels aren't settled, since at a charge of 0 and −1 a rearrangement reached the far half of the cell. Started from the same rearrangement, the perfect supercell gains nothing that matters in PBEsol, so the rearrangement is the defect's own, and reaches too far for this cell. So a lower state on another site may have been missed.", "The level (+1/−1) lies so near the valence-band top that the charge +1 may not be stable.", "This Ba has no valence electron left to give once the defect's charge is −1, so at +1 the further holes are on the host's atoms.", "At a charge of +1 the larger supercell changed the energy by far more than is usual, so the two cells may have relaxed to different structures, and the energies and levels there are less sure.", "Only the nearest neighbours are listed, so longer bonds may be left out.", "An element's sites are numbered in the order in which the structure lists them.", "Every value leaves out spin–orbit coupling, which in r²SCAN+rVV10 narrows the host's gap by 0.14 eV (26%).", "The host was relaxed with its symmetry kept. On a coarser k-mesh that both codes took, VASP's gap with the supercell's PAW files differs from our DFT code's in HSE06 by −0.042 eV (−5.5%), and in DD-RSH-CAM by −0.019 eV (−3.1%). The conduction-band bottom is set by our DFT code's gap, so depths below it from VASP's cells would change by as much against VASP's own.", "DD-RSH-CAM's share of exact exchange comes from the electronic permittivity in r²SCAN, and wasn't made self-consistent. Fitted to the screening in the random-phase approximation on r²SCAN's bands, its inverse range is 1.20 Å⁻¹.", "The search can still miss a lower structure. In 91 settled defects of a random sample, twelve further random starting structures at each charge that they held lowered the least energy at some Fermi level by over 0.1 eV in 11, in r²SCAN's first supercell. The median of those falls was 0.4 eV (17% of the gap), and the largest 1.9 eV. Counting unstable charges too, 27 of 424 states fell by over 0.1 eV. This record's values include no such further random structures.", "To scale any error here, 0.1 eV is 13% of this crystal's gap in HSE06. The tests and other runs of ours that the methods' notes cite mostly used earlier builds of the programs."], "on r²SCAN+rVV10": ["Aligned by the mean electrostatic potential, HSE06's valence-band top lies 0.15 eV below r²SCAN+rVV10's, and its conduction-band bottom 0.09 eV above r²SCAN+rVV10's, whose gap is 0.52 eV with the supercell's settings. Unless it is said below, a deep level stays put while those edges move, so its depth changes by that edge's shift.", "With r²SCAN+rVV10, VASP also relaxed the states that are stable or nearly so in a larger supercell, of 100 atoms whose images lie 14.6 Å apart, and corrected them likewise. That changed their energies by +0.71 eV at +1 and +0.29 eV at −1. In that cell they and the perfect crystal were last relaxed with four k-points in place of one, which by itself changed their energies by up to 0.02 eV. One more state was run in that cell, but at a charge of 0, a carrier that was held in the first cell didn't stay localised there by our test, which can be too strict, so its energy is less sure. The results include those changes, while the structures are the first cell's. Any other charge takes the change of the nearest one that was repeated, or of that one's earlier structure where the larger cell chose another. Counting from the valence-band top, and with the structures that the larger cell chose, the first cell alone gave (+1/−1) at 0.28 eV. A still larger cell might move (+1/−1) and the formation energy by up to as much again, either way.", "The level (+1/−1) takes more than one electron at once, but there the charge 0 lies 0.07 eV higher by a hydrogen-like estimate, so near that a negative U isn't shown.", "At a charge of +1, it has 6 Te at 3.30 to 3.76 Å and 2 As at 3.50 to 4.02 Å, where As had 5 Te at 2.64 to 3.29 Å and 1 As at 4.02 Å (of which 1 Te is now 4.17 Å away), and lies 0.6 Å off the site, and one Te atom has moved 1.4 Å away from the defect's site, and two Te have formed a bond of 2.72 Å.", "The chemical potentials rest on energies at 0 K in r²SCAN+rVV10, by our DFT code, of the elements, the host and any competing phases, each relaxed within its symmetry and searched for lower magnetic states in small cells. Those phases were picked from lists of known and predicted crystals by earlier calculations and learned potentials' estimates, so one may have been missed. Unmeasured cells that seem to be only the host with a little of the guest weren't counted."], "on HSE06": ["Our DFT code then relaxed the perfect cell and three of the defect's structures in HSE06, on the same lattice but without dispersion forces. The perfect cell's atoms moved by up to 0.03 Å, which gained 0.08 eV, and the defect's structures were given the same moves beforehand. The valence-band top and the gap of 0.73 eV are HSE06's by our DFT code for the crystal's own cell, whose atoms were relaxed likewise, but on a k-mesh and with its symmetry kept. That narrowed the gap by 0.03 eV.", "At each structure's end our DFT code searched for a lower electronic state, with the net spin free. The atoms were held in that search, so it can miss a state that is lower only once they have moved. For the states that count it found none more than 0.03 eV lower.", "With r²SCAN+rVV10, VASP also relaxed the states that are stable or nearly so in a larger supercell, of 100 atoms whose images lie 14.6 Å apart, and corrected them likewise. That changed their energies by +0.71 eV at +1 and +0.29 eV at −1. In that cell they and the perfect crystal were last relaxed with four k-points in place of one, which by itself changed their energies by up to 0.02 eV. One more state was run in that cell, but at a charge of 0, a carrier that was held in the first cell didn't stay localised there by our test, which can be too strict, so its energy is less sure. HSE06 wasn't run in that cell, and its energies at those charges are given the same changes. A still larger cell might move a level by up to as much again, either way. Any other charge takes the change of the nearest one that was repeated, or of that one's earlier structure where the larger cell chose another.", "As the Fermi level rises through the gap, the defect's charge goes from +1 to −1. (+1/−1) lies 0.06 eV above the valence-band top and 0.67 eV below the conduction-band bottom. It takes more than one electron at once, but there the charge 0 lies 0.06 eV higher by a hydrogen-like estimate, so near that a negative U isn't shown.", "Counting from the valence-band top, the study from r²SCAN+rVV10's energies, in HSE06's gap of 0.76 eV on r²SCAN's structure, has (+1/−1) at 0.07 eV.", "At a charge of −1, it has 1 As at 3.30 Å and 7 Te at 3.32 to 3.56 Å, where As had 5 Te at 2.62 to 3.31 Å, and lies 0.9 Å off the site.", "The defect's own relaxation in HSE06 gained 0.05 eV at +1, 0.04 eV at 0 and 0.03 eV at −1."], "on DD-RSH-CAM": ["Our DFT code then relaxed the perfect cell and three of the defect's structures in DD-RSH-CAM, on the same lattice but without dispersion forces. The perfect cell's atoms moved by up to 0.02 Å, which gained 0.01 eV, and the defect's structures were given the same moves beforehand. The valence-band top and the gap of 0.60 eV are DD-RSH-CAM's by our DFT code for the crystal's own cell, whose atoms were relaxed likewise, but on a k-mesh and with its symmetry kept. That hardly changed the gap. DD-RSH-CAM's share of exact exchange falls from 100% at short range to 3% at long range, which is the inverse of the crystal's electronic permittivity, and is half way between at 0.4 Å.", "At each structure's end our DFT code searched for a lower electronic state, with the net spin free. The atoms were held in that search, so it can miss a state that is lower only once they have moved. For the states that count it found none more than 0.03 eV lower.", "With r²SCAN+rVV10, VASP also relaxed the states that are stable or nearly so in a larger supercell, of 100 atoms whose images lie 14.6 Å apart, and corrected them likewise. That changed their energies by +0.71 eV at +1 and +0.29 eV at −1. In that cell they and the perfect crystal were last relaxed with four k-points in place of one, which by itself changed their energies by up to 0.02 eV. One more state was run in that cell, but at a charge of 0, a carrier that was held in the first cell didn't stay localised there by our test, which can be too strict, so its energy is less sure. DD-RSH-CAM wasn't run in that cell, and its energies at those charges are given the same changes. A still larger cell might move a level by up to as much again, either way. Any other charge takes the change of the nearest one that was repeated, or of that one's earlier structure where the larger cell chose another.", "As the Fermi level rises through the gap, the defect's charge goes from +1 to −1. (+1/−1) lies 0.01 eV above the valence-band top and 0.60 eV below the conduction-band bottom. It takes more than one electron at once, but there the charge 0 lies 0.01 eV higher by a hydrogen-like estimate, so near that a negative U isn't shown.", "Counting from the valence-band top, the study from r²SCAN+rVV10's energies, in HSE06's gap of 0.8 eV, has (+1/−1) at 0.07 eV. That puts (+1/−1) 0.69 eV below HSE06's conduction-band bottom.", "At a charge of −1, it has 1 As at 3.30 Å and 7 Te at 3.32 to 3.55 Å, where As had 5 Te at 2.64 to 3.30 Å, and lies 0.9 Å off the site.", "The defect's own relaxation in DD-RSH-CAM gained 0.03 eV at +1, 0.02 eV at 0 and 0.02 eV at −1."]}, "run_times": ["HSE06 single point, with a search for lower states, in our DFT code (50 atoms): 183 s on 8 vCPUs (AMD EPYC).", "HSE06 relaxation, with a search for lower states, in our DFT code, 4 runs (50 atoms): 180 to 1,145 s each on 8 vCPUs (AMD EPYC, Intel Xeon).", "HSE06 band edges of the host in our DFT code (10 atoms): 23 s on 16 vCPUs (AMD EPYC).", "HSE06 relaxation of the host's own cell in our DFT code (10 atoms): 131 s on 8 vCPUs (Intel Xeon).", "HSE06 band edges of the host in our DFT code (10 atoms): 117 s on 8 vCPUs (Intel Xeon).", "DD-RSH-CAM single point, with a search for lower states, in our DFT code (50 atoms): 211 s on 8 vCPUs (AMD EPYC).", "DD-RSH-CAM relaxation, with a search for lower states, in our DFT code, 4 runs (50 atoms): 169 to 2,316 s each on 8 vCPUs (AMD EPYC, Intel Xeon).", "DD-RSH-CAM band edges of the host in our DFT code (10 atoms): 25 s on 16 vCPUs (AMD EPYC).", "DD-RSH-CAM relaxation of the host's own cell in our DFT code (10 atoms): 118 s on 8 vCPUs (Intel Xeon).", "DD-RSH-CAM band edges of the host in our DFT code (10 atoms): 53 s on 8 vCPUs (AMD EPYC).", "HSE06 single point of a reference in our DFT code, 2 runs (1 to 2 atoms): 9 to 28 s each on 8 vCPUs (AMD EPYC).", "r²SCAN+rVV10 single point, with a search for lower states, in our DFT code, 3 runs (50 atoms): 48 to 56 s each on 8 vCPUs (AMD EPYC, Intel Xeon).", "r²SCAN+rVV10 single point of a reference in our DFT code, 2 runs (1 to 2 atoms): 4 to 8 s each on 8 vCPUs (AMD EPYC, Intel Xeon)."]}